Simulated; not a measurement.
{"formula": "Ca2Rh5GaGe2", "space_group": "P4/mbm", "property": "electric field gradients and quadrupole couplings", "method": {"name": "r²SCAN", "program": "dft", "known_error": "In our tests on 74 crystals, 83 quadrupole couplings of various elements lay typically 10% from the measured ones, and within 25% four times in five, though small ones can be far off."}, "notes": ["The gradients are for atoms at rest. Vzz is the tensor's principal value of largest size. A coupling is the size of eQVzz/h, for the isotope's tabulated quadrupole moment Q (Stone, IAEA, INDC(NDS)-0833, 2021). A site's number counts its element's sites in the structure's order."], "caution": "Some of these results are doubtful; see the notes after them.", "structure": {"cell": {"a": 9.935, "c": 3.316}, "sites": [["Ca", "4g", 0.1717, 0.6717, 0], ["Rh", "2c", 0, 0.5, 0.5], ["Rh", "8j", 0.0664, 0.2015, 0.5], ["Ga", "2a", 0, 0, 0], ["Ge", "4g", 0.3715, 0.8715, 0]], "relaxed_in": "r²SCAN", "starting_structure": "a calculated one from the Alexandria database"}, "values": {"sites": {"Ca": {"Vzz_1e21_V_per_m2": -2.57, "asymmetry": 0.8, "isotope": "43Ca", "quadrupole_coupling_size_MHz": 2.54, "highest_NQR_line_MHz": 0.506}, "Rh1": {"Vzz_1e21_V_per_m2": 3.75, "asymmetry": 0.91}, "Rh2": {"Vzz_1e21_V_per_m2": -3.57, "asymmetry": 0.68}, "Ga": {"Vzz_1e21_V_per_m2": 4.1, "asymmetry": 0.0, "Vzz_axis": "along c", "isotope": "69Ga", "quadrupole_coupling_size_MHz": 17.0, "highest_NQR_line_MHz": 8.49}, "Ge": {"Vzz_1e21_V_per_m2": -1.15, "asymmetry": 0.23, "isotope": "73Ge", "quadrupole_coupling_size_MHz": 5.43, "highest_NQR_line_MHz": 0.901}}}, "ground_state": {"method": "r²SCAN", "program": "dft", "energy_above_hull_meV_per_atom": 49, "magnetic_order": "none"}, "notes_on_the_results": {"notes": ["By Löwdin's projections, Ga's p orbital along the axis of Vzz holds 0.66 electrons, and the two across it 0.81 each on average. These counts move charge from anions to cations, so they compare only between sites with like neighbours, and to about 0.03 electron. In our tests an imbalance of under 0.2 electron followed the gradient poorly.", "At Ca, Rh1, Rh2 and Ge, a coarser mesh of k-points may change the gradient by up to a quarter, or by 0.04 × 10²¹ V/m² where it is small.", "Where the asymmetry is near 1, Vzz's sign and axis say little."]}, "run_times": {"this_property": ["r²SCAN single point with electric field gradients, 2 runs (20 atoms): 19 s (288 k-points) and 36 s (600 k-points) on 16 vCPUs (Intel Xeon).", "r²SCAN single point (20 atoms, 288 k-points): 26 s on 16 vCPUs (Intel Xeon).", "Together these used 22 vCPU-minutes."]}}